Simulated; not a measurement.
{"material": "amorphous SiO₂/largely crystalline HfO₂ with an oxide layer of 50% Cs and 50% Sc", "family": "dipole layers between amorphous silica and largely crystalline hafnia", "design": {"dopant": "Cs", "codopant": "Sc", "share": 50}, "added_cations_1e14_per_cm2": {"Cs": 3.63, "Sc": 3.63}, "method": "Learned potentials made this structure. NEP89 quenched the two films, and PET-MAD relaxed them, and then, with every mass set to 25 u, melted the middle of the stack at 5000 K, held it at 3200 K for 4.5 ps, cooled it to 1400 K in 9 ps and then to 100 K, and relaxed it. r²SCAN at 500 eV (PAW, Γ point, dipole correction) then relaxed it for up to 12 steps, towards 0.12 eV/Å. Atoms tagged 0 stayed where the potentials put them, and those tagged 2 moved as one body. The undoped stacks' and crystalline oxides' values were calculated beforehand in the DFT code, with the same PAW files. A threshold shift is the vacuum step of a blank, which is the same stack with a layer of HfO₂, less this stack's.", "check_against_measurements": "This method missed its check: for six elements, differences between mean shifts were 0.32 V off, where 0.25 was allowed and predicting no change gives 0.44. That supports a large change's direction, and not its size. The other quantities are unchecked. No measured shift was compared for Cs. Measured with Sc alone, in other stacks: −0.05 V for a whole film of its oxide, with fixed charge taken out (Adachi et al., ECS Transactions 11(4), 157, 2007).", "limits": "There is no silicon channel, gate metal or fixed charge, and the layer was put at the interface by hand. The potentials have no explicit long-range electrostatics. PET-MAD's energies favour large dipoles more than r²SCAN's do, so it probably exaggerates differences between layers. The slab's free faces can set its gap. The melt's height is fixed by an assumed volume for each oxide, which the added thickness mostly repeats.", "note": "This is one small glass. Its step scatters from glass to glass by 0.6 to 1.2 V, depending on the layer, so only the mean of many is a prediction. A state's shares are as the DFT code divides it among the atoms, and another division would give other shares.", "zero_of_the_shifts": "The blank only adds HfO₂ to HfO₂, which should shift nothing, yet its vacuum step lies 0.26 ± 0.05 V from that of the stack with no layer, for an unknown cause. So the zero of these shifts is unsure by about that much, and those from the blank were mostly more negative than the measured ones.", "threshold_shift_of_all_cells_V": {"mean": -1.004, "standard_error": 0.094, "cells": 127, "mean_from_the_stack_with_no_layer": -0.738}, "r2SCAN": {"vacuum_step_hafnia_less_silica_eV": -0.81, "slab_gap_eV": 3.647, "highest_filled_state_shares": {"O": 0.94, "Si": 0.02, "Hf": 0.02, "Sc": 0.01, "Cs": 0.01}, "lowest_empty_state_shares": {"O": 0.57, "Si": 0.4, "Hf": 0.0, "Sc": 0.0, "Cs": 0.02}, "threshold_shift_V": -0.71, "largest_force_left_eV_per_angstrom": 0.098, "dopants": {"Cs": {"effective_coordination_number": 5.03, "oxygen_bond_angstrom": 3.091, "share_of_its_oxygens_on_Si": 0.47, "share_of_its_oxygens_on_Hf": 0.53}, "Sc": {"effective_coordination_number": 5.37, "oxygen_bond_angstrom": 2.116, "share_of_its_oxygens_on_Si": 0.11, "share_of_its_oxygens_on_Hf": 0.89}}, "Si_O_Si_bridges": 46, "oxygens_on_one_Si": 4, "O_O_bonds": 0}, "structure_from_the_learned_potentials": {"cell_angstrom": [10.5, 10.5, 30.0], "elements": "O Si O Si O O O Si O O Si Si O O Si Si O Si O Si O O O O O O Si O O Si Si O Si O O O O O O O O O Si O Si Si Si Si O O O O O O O O Si Si O O O O Si Si O O Si O O O O Si O O Hf O Hf O O O O O O O Hf Hf O Hf O O O O O O O O O O O Hf O Hf O O O Hf Hf O Hf O Hf O O O O Hf O O O O O Hf Hf Hf O Hf O Hf O O O O O Hf Hf O Hf Hf Hf O Hf O Hf O Sc O Cs Cs O O O O O Sc Cs Sc O O Sc Cs", "tags": "1001101011100111000101100011100111001000000110010111100010001011001111101211211111111112221221112222222121112221222121212221111122212112222111221111111111111111", "positions_angstrom": [[6.085, 0.89, 15.151], [8.084, 5.656, 6.752], [2.458, 1.23, 7.948], [0.415, 1.509, 12.15], [4.227, 6.141, 10.062], [4.621, 7.228, 5.657], [2.453, 3.108, 9.996], [8.967, 0.831, 7.336], [4.251, 7.327, 12.362], [6.172, 8.656, 10.965], [2.868, 3.355, 11.527], [7.81, 8.662, 6.954], [7.625, 8.585, 8.587], [8.476, 6.753, 10.835], [3.324, 6.388, 11.37], [7.002, 9.396, 9.801], [8.011, 5.58, 8.38], [2.859, 3.557, 5.919], [8.404, 7.239, 6.425], [8.441, 6.607, 12.492], [5.014, 1.647, 7.395], [9.398, 7.501, 13.331], [9.676, 2.536, 12.052], [6.356, 9.006, 6.322], [0.539, 3.223, 8.117], [4.599, 8.04, 8.12], [5.868, 2.34, 11.49], [9.172, 4.329, 10.298], [6.811, 6.85, 12.84], [5.016, 5.669, 6.071], [3.93, 6.607, 8.547], [5.939, 1.008, 12.393], [1.25, 7.378, 9.388], [2.814, 4.947, 11.984], [9.648, 1.973, 6.388], [4.716, 5.544, 7.649], [0.527, 0.458, 10.903], [10.43, 6.488, 9.104], [6.643, 5.344, 5.987], [5.637, 10.237, 8.91], [2.336, 6.854, 8.304], [2.965, 3.714, 7.53], [6.07, 1.26, 8.542], [7.127, 3.29, 11.816], [5.783, 8.028, 12.416], [10.417, 3.417, 6.598], [4.815, 8.59, 6.591], [9.466, 0.57, 14.507], [9.85, 0.458, 8.631], [8.573, 9.813, 10.435], [8.115, 0.308, 13.625], [1.804, 2.408, 12.346], [1.955, 7.159, 10.888], [3.967, 4.629, 5.324], [7.546, 1.38, 7.894], [0.984, 8.976, 9.196], [6.503, 0.244, 13.739], [3.644, 0.997, 6.806], [3.87, 9.921, 6.376], [9.304, 4.615, 6.367], [4.405, 2.975, 11.842], [1.226, 3.705, 5.615], [9.021, 5.812, 9.635], [8.679, 3.771, 11.748], [8.76, 9.914, 6.548], [3.258, 1.998, 5.559], [10.19, 10.031, 9.852], [5.858, 9.218, 13.528], [5.935, 2.135, 9.887], [8.74, 4.998, 12.8], [0.199, 0.507, 13.39], [2.073, 2.758, 8.483], [6.71, 7.686, 18.956], [3.176, 9.029, 22.854], [8.349, 3.261, 19.005], [8.4, 7.301, 21.002], [1.423, 7.915, 23.14], [1.438, 7.649, 21.029], [1.358, 10.403, 20.91], [3.209, 7.866, 19.106], [1.413, 8.428, 17.426], [4.84, 10.413, 20.532], [4.844, 10.222, 17.366], [9.757, 4.734, 19.477], [3.071, 1.169, 20.483], [3.382, 6.369, 20.506], [10.112, 7.669, 19.163], [10.174, 0.002, 24.242], [8.423, 4.1, 24.668], [4.922, 4.099, 24.676], [4.953, 5.101, 20.821], [8.425, 1.294, 24.617], [1.426, 9.354, 24.666], [5.008, 7.673, 20.98], [6.478, 2.264, 19.195], [1.635, 5.242, 20.419], [10.173, 9.03, 22.853], [8.422, 9.352, 24.668], [4.923, 6.542, 24.619], [3.175, 5.249, 24.244], [10.171, 1.252, 22.658], [3.176, 10.499, 24.245], [1.42, 6.544, 24.611], [8.186, 1.982, 17.425], [1.42, 1.295, 24.615], [10.202, 1.035, 20.541], [10.303, 6.327, 20.574], [10.106, 10.218, 18.897], [6.674, 0.0, 24.245], [3.176, 3.78, 22.854], [8.422, 2.664, 23.142], [8.486, 2.417, 20.854], [6.67, 3.781, 22.855], [3.175, 1.253, 22.662], [4.924, 9.351, 24.672], [1.284, 3.822, 19.041], [6.668, 6.503, 22.663], [1.702, 0.597, 16.264], [6.671, 9.031, 22.852], [1.34, 2.438, 20.985], [10.173, 6.502, 22.658], [8.422, 7.915, 23.142], [6.672, 5.249, 24.246], [1.285, 8.967, 19.415], [3.06, 2.744, 19.073], [6.249, 1.295, 17.164], [5.213, 2.973, 17.219], [2.911, 9.728, 16.896], [1.426, 4.102, 24.668], [3.175, 6.503, 22.661], [4.927, 1.294, 24.621], [3.525, 7.821, 16.139], [8.425, 6.541, 24.612], [4.922, 3.7, 19.212], [6.58, 6.369, 20.478], [10.175, 3.778, 22.853], [4.924, 7.913, 23.144], [1.425, 2.664, 23.141], [10.174, 5.25, 24.242], [8.44, 10.316, 20.931], [6.626, 0.879, 20.608], [4.805, 2.412, 21.003], [4.923, 2.663, 23.145], [6.672, 1.255, 22.661], [8.428, 8.95, 19.466], [3.887, 5.433, 18.588], [9.582, 7.071, 16.205], [5.898, 6.127, 15.978], [9.761, 1.954, 15.276], [10.384, 2.318, 18.774], [1.434, 4.968, 17.437], [9.578, 9.984, 15.711], [2.672, 10.426, 18.818], [5.148, 9.048, 19.095], [1.513, 8.499, 13.67], [2.623, 6.68, 17.447], [6.96, 4.79, 19.168], [6.918, 10.266, 18.844], [10.218, 0.969, 16.97], [2.765, 3.041, 15.333]]}, "structure_after_r2SCAN": {"cell_angstrom": [10.5, 10.5, 30.0], "elements": "O Si O Si O O O Si O O Si Si O O Si Si O Si O Si O O O O O O Si O O Si Si O Si O O O O O O O O O Si O Si Si Si Si O O O O O O O O Si Si O O O O Si Si O O Si O O O O Si O O Hf O Hf O O O O O O O Hf Hf O Hf O O O O O O O O O O O Hf O Hf O O O Hf Hf O Hf O Hf O O O O Hf O O O O O Hf Hf Hf O Hf O Hf O O O O O Hf Hf O Hf Hf Hf O Hf O Hf O Sc O Cs Cs O O O O O Sc Cs Sc O O Sc Cs", "tags": "1001101011100111000101100011100111001000000110010111100010001011001111101211211111111112221221112222222121112221222121212221111122212112222111221111111111111111", "positions_angstrom": [[5.892, 0.79, 15.128], [8.084, 5.656, 6.752], [2.458, 1.23, 7.948], [0.363, 1.498, 12.166], [4.197, 6.113, 10.057], [4.621, 7.228, 5.657], [2.426, 3.1, 9.997], [8.967, 0.831, 7.336], [4.222, 7.3, 12.341], [6.15, 8.627, 10.937], [2.827, 3.346, 11.534], [7.81, 8.662, 6.954], [7.625, 8.585, 8.587], [8.447, 6.75, 10.805], [3.29, 6.367, 11.362], [6.991, 9.389, 9.799], [8.011, 5.58, 8.38], [2.859, 3.557, 5.919], [8.404, 7.239, 6.425], [8.401, 6.6, 12.456], [5.014, 1.647, 7.395], [9.358, 7.513, 13.267], [9.649, 2.543, 12.036], [6.356, 9.006, 6.322], [0.539, 3.223, 8.117], [4.599, 8.04, 8.12], [5.819, 2.338, 11.478], [9.15, 4.32, 10.286], [6.779, 6.824, 12.804], [5.016, 5.669, 6.071], [3.93, 6.607, 8.547], [5.807, 0.994, 12.362], [1.247, 7.381, 9.381], [2.753, 4.938, 11.974], [9.648, 1.973, 6.388], [4.716, 5.544, 7.649], [0.492, 0.43, 10.935], [10.43, 6.488, 9.104], [6.643, 5.344, 5.987], [5.637, 10.237, 8.91], [2.336, 6.854, 8.304], [2.965, 3.714, 7.53], [6.07, 1.26, 8.542], [7.098, 3.259, 11.818], [5.749, 7.997, 12.386], [10.417, 3.417, 6.598], [4.815, 8.59, 6.591], [9.295, 0.572, 14.494], [9.85, 0.458, 8.631], [8.557, 9.81, 10.43], [7.977, 0.39, 13.551], [1.769, 2.381, 12.342], [1.932, 7.152, 10.878], [3.967, 4.629, 5.324], [7.546, 1.38, 7.894], [0.984, 8.976, 9.196], [6.376, 0.229, 13.705], [3.644, 0.997, 6.806], [3.87, 9.921, 6.376], [9.304, 4.615, 6.367], [4.375, 3.01, 11.821], [1.226, 3.705, 5.615], [9.021, 5.806, 9.63], [8.641, 3.764, 11.732], [8.76, 9.914, 6.548], [3.258, 1.998, 5.559], [10.174, 10.024, 9.855], [5.797, 9.189, 13.483], [5.906, 2.14, 9.876], [8.707, 4.999, 12.773], [0.09, 0.551, 13.436], [2.073, 2.758, 8.483], [6.284, 7.427, 18.959], [2.746, 8.743, 22.854], [7.939, 3.008, 19.02], [7.975, 7.036, 20.999], [0.994, 7.628, 23.14], [1.009, 7.387, 21.023], [0.933, 10.131, 20.899], [2.779, 7.603, 19.105], [1.01, 8.192, 17.408], [4.432, 10.148, 20.521], [4.457, 10.012, 17.322], [9.341, 4.462, 19.518], [2.656, 0.901, 20.489], [2.964, 6.103, 20.506], [9.693, 7.404, 19.152], [9.745, -0.284, 24.242], [7.993, 3.813, 24.668], [4.492, 3.812, 24.676], [4.528, 4.828, 20.832], [7.996, 1.007, 24.617], [0.996, 9.067, 24.666], [4.585, 7.405, 20.972], [6.066, 2.005, 19.189], [1.217, 4.987, 20.43], [9.744, 8.743, 22.853], [7.993, 9.065, 24.668], [4.494, 6.256, 24.619], [2.746, 4.963, 24.244], [9.741, 0.966, 22.658], [2.746, 10.212, 24.245], [0.991, 6.257, 24.611], [7.805, 1.75, 17.425], [0.99, 1.008, 24.615], [9.787, 0.767, 20.548], [9.879, 6.075, 20.578], [9.686, 9.965, 18.885], [6.244, -0.286, 24.245], [2.747, 3.493, 22.854], [7.992, 2.377, 23.142], [8.056, 2.144, 20.856], [6.24, 3.494, 22.855], [2.746, 0.966, 22.662], [4.495, 9.064, 24.672], [0.868, 3.58, 19.064], [6.239, 6.217, 22.663], [1.344, 0.384, 16.3], [6.242, 8.745, 22.852], [0.916, 2.167, 20.992], [9.744, 6.215, 22.658], [7.993, 7.628, 23.142], [6.243, 4.962, 24.246], [0.865, 8.701, 19.41], [2.64, 2.486, 19.088], [5.862, 1.065, 17.166], [4.816, 2.741, 17.214], [2.517, 9.5, 16.915], [0.997, 3.815, 24.668], [2.745, 6.216, 22.661], [4.498, 1.007, 24.621], [3.161, 7.57, 16.157], [7.996, 6.254, 24.612], [4.5, 3.432, 19.232], [6.153, 6.109, 20.482], [9.745, 3.491, 22.853], [4.494, 7.626, 23.144], [0.996, 2.377, 23.141], [9.745, 4.963, 24.242], [8.02, 10.04, 20.928], [6.213, 0.615, 20.606], [4.392, 2.137, 20.999], [4.493, 2.376, 23.145], [6.243, 0.968, 22.661], [8.009, 8.684, 19.465], [3.485, 5.182, 18.598], [9.164, 7.019, 16.111], [5.552, 5.66, 16.11], [9.552, 1.906, 15.356], [9.975, 2.065, 18.8], [1.019, 4.722, 17.467], [9.276, 9.906, 15.621], [2.298, 10.15, 18.836], [4.73, 8.796, 19.079], [1.411, 8.494, 13.642], [2.22, 6.442, 17.441], [6.545, 4.532, 19.178], [6.508, 10.01, 18.836], [9.845, 0.776, 17.021], [2.288, 2.865, 15.388]]}, "run_times": ["melt and quench of 2 cells with the learned potential PET-MAD, 64 runs (160 atoms): 2,066 to 4,854 s each on 4 vCPUs (AMD EPYC, Intel Xeon).", "r²SCAN relaxation, 127 runs (160 atoms): 124 to 1,353 s each on 16 vCPUs (AMD EPYC, Intel Xeon).", "HSE06 single point, 4 runs (160 atoms): 469 to 1,361 s each on 16 vCPUs (AMD EPYC, Intel Xeon)."]}